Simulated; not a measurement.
{"formula": "VRhPt", "space_group": "Cmcm", "property": "optical response and colour of a metal", "method": {"name": "r²SCAN", "program": "dft", "known_error": "In our tests on 21 metals, its reflectance near 633 nm missed the measured one by 4 percentage points in the median, but by 19 to 28 in copper, TiN and AuAl₂, and in an earlier test by 38 in VN."}, "notes": ["The spectrum is that of independent particles, without local fields or spin–orbit coupling. The free electrons' damping isn't calculated, but taken as 0.1 eV. The transitions between bands are smeared by 0.1 eV, and their lifetimes, which would smooth peaks and dips, are left out.", "A reflectance is a flat surface's at normal incidence, and the colour is that of its mirror reflection in daylight. They and ε are means over polarisations. The film is free-standing and has that mean ε, and the sunlight is AM1.5G. The sphere is far smaller than the wavelength, and a value for a range is a mean over photon energy.", "The lowest plasmon is taken as the first energy at which ε₁ rises through zero with an ε₂ under 2, or under 5 if that zero is sharp. The strongest peak of energy loss can lie far higher. Over 8 eV ε₁ often grazes zero, so the plasmon can be many eV wide, and another zero could have counted. Its energy hasn't been tested against measurement."], "values": {"unscreened_plasma_energy_of_free_electrons_eV": 4.77, "least_unscreened_plasma_energy_over_polarisations_eV": 2.94, "polarisation_of_plasmon_and_onset": "along a", "lowest_plasmon_eV": 10.58, "interband_onset_eV": null, "reflectance_percent": {"450 nm": 65, "550 nm": 66, "633 nm": 65, "650 nm": 64}, "permittivity_at_633_nm": {"ε1": 5.8, "ε2": 45}, "interband_ε2": {"0.5 eV": 55, "0.75 eV": 55, "1 eV": 51, "1.25 eV": 50, "1.5 eV": 43, "2 eV": 45, "3 eV": 27, "5 eV": 8.1}, "colour_CIELAB": {"L*": 85, "a*": -2, "b*": 1, "C*": 2}, "sunlight_absorbed_by_an_opaque_piece_percent": 34, "daylight_through_a_10_nm_film_percent": 9, "width_of_hyperbolic_range_eV": 0.0, "absorption_of_a_small_sphere_in_water_um2_per_um3": {"400 to 700 nm": 7.5, "700 to 1350 nm": 2.7}, "mean_interband_ε2_from_800_to_2500_nm": 51}, "structure": {"cell": {"a": 2.721, "b": 14.013, "c": 4.368}, "sites": [["V", "4c", 0, 0.1142, 0.25], ["Rh", "4c", 0, 0.7702, 0.25], ["Pt", "4c", 0, 0.4431, 0.25]], "relaxed_in": "r²SCAN", "starting_structure": "a calculated one from the Alexandria database"}, "ground_state": {"method": "r²SCAN", "program": "dft", "energy_above_hull_meV_per_atom": 14, "magnetic_order": "none"}, "notes_on_the_results": {"notes": ["The free electrons' plasma energy is 4.77 eV (6.4 along a, 2.9 along b and 4.4 along c). The plasmon is given for light polarised along a, where the crystal conducts best. That polarisation's ε₁ first rises through zero at 2.01 eV, but with an ε₂ of 33 that is too damped to count as a plasmon. The lowest zero that is sharp, or has little loss, is the plasmon at 10.58 eV.", "For light polarised along a, the ε₂ of the transitions between bands is already over 1 at 0.3 eV, the lowest energy that is looked at, so no onset is given. A clear window, in which it stays under 1 just above the plasmon, is looked for only where the plasmon lies under 5 eV.", "At 633 nm, by axis, ε is −0.93 + 33i along a, 20 + 53i along b and −1.4 + 48i along c. Depending on the polarisation, it reflects 62% along a, 65% along b and 67% along c, a contrast of 5 points.", "The absorption of a small sphere of it in water has no strong, clear peak between 0.5 and 5 eV, but rises to 52 μm² per μm³ by 5 eV. The sphere's plasmon needs ε₁ near −3.5 and a small ε₂.", "From 0.46 eV to 2.21 eV, ε₁ is negative for one polarisation and positive for another. But to count as hyperbolic it has to be larger in size than ε₂ in both, and no such range is 0.05 eV wide. Within that stretch it comes nearest at 0.75 eV, where ε is −34 + 70i along a, 5.6 + 61i along b and 24 + 49i along c."]}, "run_times": {"this_property": ["r²SCAN single point with independent-particle optics (6 atoms, 864 k-points, 432-point k-mesh for the optics, 108 bands, k·p interpolation between the k-points): 1.7 min on 4 vCPUs (AMD EPYC)."]}}